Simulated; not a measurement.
{"formula": "TlNpSn2Cl8", "space_group": "P-1", "property": "relaxed structure and formation energy", "method": {"name": "r²SCAN+rVV10", "program": "dft", "known_error": "On compounds of Pa to Cm in our tests, with or without rVV10, it missed over 50 measured formation enthalpies by 0.07 to 0.08 eV per atom and 147 volumes by 2.2% on average."}, "notes": ["A learned potential took the relaxation's first steps, and DFT finished it. No distortion of lower symmetry was looked for, except any that an order of spins or orbitals brings, so the crystal may be unstable against one.", "The values with spin–orbit coupling rest on a further run, with no atom moved and the spins started along c. All the others leave it out. With Pa to Cm we haven't tested the coupling's effect on the formation energy against measurement, and it can differ much between functionals and between programs.", "The hull is built from a list of measured and predicted phases of these elements, in the same method. Most of those were relaxed by a learned potential and then loosely by DFT, which in a few left the potential's cell as it was.", "In our tests the cohesive energies of Th to Cm missed by up to 1 eV per atom.", "Without spin–orbit coupling, which lowers free atoms of Tl, Pb, Bi and Po, the cohesive energy is too high.", "A label such as Cl1 counts that element's sites, in the structure's order.", "Our list of phases has no other structure of this formula, so none was compared.", "A partly filled 5f shell has several states in r²SCAN, and a calculation can end in one that is up to 0.1 eV per atom above the lowest, with another gap and another ranking of the magnetic orders.", "The moments on neptunium are the spins alone, without the orbital moment, which opposes the spin and is usually as large or larger. The real moments on neptunium, and their order, may be quite different, or they may vanish.", "Neptunium has no stable isotope, so this crystal is radioactive.", "With spin–orbit coupling a gap in r²SCAN+rVV10 is usually too narrow, so it needn't be nearer the real one than the gap without.", "r²SCAN+rVV10 can choose the wrong magnetic order, or give one to a crystal that really has none."], "caution": "Some of these results are doubtful; see the notes after them.", "values": {"formation_energy_eV_per_atom": -1.586, "energy_above_hull_meV_per_atom": 85, "cohesive_energy_eV_per_atom": 3.64, "band_gap_eV": 1.86, "gap_is_direct": false, "least_direct_gap_eV": 1.91, "density_g_per_cm3": 4.35, "volume_Å3_per_atom": 30.6, "magnetic_order": "ferromagnetic", "kind_of_order_is_decided_in_this_method": false, "net_moment_μB_per_formula_unit": 4.0, "formation_energy_with_spin_orbit_eV_per_atom": -1.545, "band_gap_with_spin_orbit_eV": 1.62, "dimensions_of_bonding": 3, "is_polar": false, "nearest_neighbours_Å": {"Sn–Cl": 2.53, "Np–Cl": 2.73, "Tl–Cl": 3.12}, "neighbours": {"Tl": "6 Cl (2 at 3.12, 2 at 3.16 and 2 at 3.18 Å)", "Np": "6 Cl (2 at 2.73, 2 at 2.76 and 2 at 2.77 Å) [NpCl₆ octahedron, angles 82 to 98°]", "Sn": "6 Cl at 2.53 to 3.28 Å", "Cl1 and Cl3": "1 Np at 2.73 to 2.76 Å, 1 Sn at 2.81 to 2.84 Å and 1 Tl at 3.12 to 3.18 Å", "Cl2": "2 Sn at 2.68 and 3.28 Å and 1 Np at 2.77 Å", "Cl4": "2 Sn at 2.53 and 3.16 Å and 1 Tl at 3.16 Å"}, "lowest_mixture_of_other_formulas": [{"formula": "TlSn2Cl5", "space_group": "I4/mcm", "share_of_atoms": 0.667, "formation_energy_eV_per_atom": -1.239, "structure_is_by_analogy": true}, {"formula": "NpCl3", "space_group": "P6_3/m", "share_of_atoms": 0.333, "formation_energy_eV_per_atom": -2.533, "structure_is_from": "the Materials Project"}], "energy_above_that_mixture_meV_per_atom": 85}, "structure": {"cell": {"a": 6, "b": 6.67, "c": 9.258, "alpha": 83.93, "beta": 85.42, "gamma": 90.21}, "sites": [["Tl", "1a", 0, 0, 0], ["Np", "1b", 0, 0, 0.5], ["Sn", "2i", 0.532, 0.5095, 0.2411], ["Cl", "2i", 0.2295, 0.8309, 0.2777], ["Cl", "2i", 0.2602, 0.3487, 0.4675], ["Cl", "2i", 0.273, 0.8716, 0.7161], ["Cl", "2i", 0.252, 0.3843, 0.0802]], "relaxed_in": "r²SCAN+rVV10", "before_relaxation": {"source": "a calculated one from the Alexandria database", "space_group": "P-1", "cell": {"a": 6.582, "b": 6.875, "c": 9.069, "alpha": 86.79, "beta": 88, "gamma": 88.54}, "sites": [["Tl", "1a", 0, 0, 0], ["Np", "1b", 0, 0, 0.5], ["Sn", "2i", 0.496, 0.4898, 0.2476], ["Cl", "2i", 0.2252, 0.8237, 0.2848], ["Cl", "2i", 0.2486, 0.3193, 0.465], ["Cl", "2i", 0.2554, 0.8598, 0.7157], ["Cl", "2i", 0.2774, 0.3677, 0.044]]}}, "notes_on_the_results": {"notes": ["Through its 6 Cl, Tl shares edges with 2 Np, and corners with 8 Sn. Through its 6 Cl, Np shares edges with 2 Tl, and corners with 8 Sn. Through its 6 Cl, Sn shares edges with 2 Sn, and corners with 4 Tl and 4 Np.", "The formation energy is relative to hcp Tl, α-Np, grey Sn and Cl₂ molecules.", "The magnetic order is undecided, since the lowest states are too close to rank with confidence.", "The magnetic order is in doubt, since the runs that ranked the orders may have filled the orbitals differently.", "The band gap is indirect, from the zone-boundary point k = (0, 0.5, 0.5) to the zone-boundary point k = (0.5, −0.5, 0). Both edges of the gap belong to the majority spin. The least direct gap within one spin lies at a point near k = (0.17, −0.39, 0.41). r²SCAN puts the filled 5f levels of neptunium too high and the empty ones too low, so the real gap may be much wider than r²SCAN's, as it was by 1.5 to 2 eV in our tests of three dioxides. Here k is in the reciprocal axes of the conventional cell."]}, "run_times": {"relaxation_and_ground_state": ["The learned potential PET-OMat, first guess at the structure, which DFT may not use (12 atoms): 13 s on 4 vCPUs (Intel Xeon).", "r²SCAN+rVV10 single point, 18 runs (spin-polarised): from 14 s (12 atoms, 24 k-points, light settings) to 4.4 min (24 atoms, 16 k-points, light settings) on 16 vCPUs, summing to 16 min.", "r²SCAN+rVV10 single point (24 atoms, 60 k-points, spin-polarised): 7.4 min on 32 vCPUs (Intel Xeon).", "r²SCAN+rVV10 relaxation, with its SCF unconverged, 2 runs (12 atoms, 24 k-points, spin-polarised): 1.7 min and 7.5 min (8 steps) on 16 vCPUs.", "r²SCAN+rVV10 relaxation, 6 runs (spin-polarised): from 2.6 min (24 atoms, 12 k-points, 2 steps) to 35 min (12 atoms, 24 k-points, 27 steps) on 16 vCPUs, summing to 60 min.", "r²SCAN+rVV10 relaxation (24 atoms, 60 k-points, spin-polarised, 2 steps): 6.6 min on 32 vCPUs (Intel Xeon).", "r²SCAN+rVV10 single point, with its SCF unconverged (24 atoms, 16 k-points, spin-polarised, light settings): 3.2 min on 16 vCPUs (Intel Xeon).", "r²SCAN+rVV10 single point with band energies, 4 runs (12 atoms, spin-polarised): from 78 s (18 k-points, bands at 21 k-points) to 3.3 min (112 k-points, bands at 105 k-points) on 16 vCPUs, summing to 11 min.", "r²SCAN+rVV10+SOC single point with band energies, 2 runs (12 atoms, 18 k-points): 10 min (bands at 21 k-points) and 23 min (with a search for the band edges over many further k-points) on 16 vCPUs (Intel Xeon).", "Together these used 43 vCPU-hours."]}}